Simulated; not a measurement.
{"formula": "Re2C", "space_group": "P6_3/mmc", "property": "relaxed structure and ground state", "method": {"name": "vdW-DF2", "program": "VASP 6.6.1", "in_general": "The crystal is relaxed with density functional theory in VASP, a plane-wave PAW code, using vdW-DF2, a nonlocal van der Waals functional, with spin. DFT starts from a learned potential's guess (PET-MAD or PET-OMat) where that lies near the starting structure, and from the starting structure too where the guess goes far. A few collinear magnetic orders are tried wherever a moment survives, and the relaxation keeps the starting symmetry unless such an order lowers it. All this is at 0 K, for perfectly ordered crystals, without zero-point energy, spin–orbit coupling or a Hubbard U. VASP gives the energies, forces and stresses, and our own optimiser moves the atoms and the cell, with the stress corrected for the finite cutoff."}, "structure": {"cell": {"a": 2.923, "c": 10.08}, "sites": [["Re", "4f", "1/3", "2/3", 0.6083], ["C", "2c", "1/3", "2/3", 0.25]], "relaxed_in": "vdW-DF2", "starting_structure": "a calculated one from the Materials Project", "before_relaxation": {"space_group": "P6_3/mmc", "cell": {"a": 2.856, "c": 9.863}, "sites": [["Re", "4f", "1/3", "2/3", 0.6083], ["C", "2c", "1/3", "2/3", 0.25]]}}, "values": {"volume_Å3_per_atom": 12.43, "density_g_per_cm3": 17.12, "formation_energy_eV_per_atom": 0.09, "band_gap_eV": 0.0, "magnetic_order": "none"}, "notes_on_the_results": {"notes": ["Relaxed Re₂C: space group P6_3/mmc, 6 atoms in the primitive cell, 12.43 Å³ per atom, 17.12 g/cm³", "Neighbours: Re has 3 C at 2.21 Å and 10 Re (3 at 2.76, 1 at 2.86 and 6 at 2.92 Å). C has 6 Re at 2.21 Å [CRe₆ trigonal prism].", "Formation energy: 0.090 eV per atom, from hcp Re (space group P6_3/mmc) and graphite (space group P6_3/mmc).", "Magnetism: no moments. No lower state came from starting with parallel spins.", "Band gap (vdW-DF2): none, so it is a metal. The density of states at the Fermi level, averaged over about 0.1 eV, is 0.26 per eV per atom."]}, "run_times": {"this_calculation": ["VASP, vdW-DF2 single point, 4 runs (6 atoms): from 24 s (72 k-points, spin-polarised, light settings) to 51 s (484 k-points, spin-polarised, light settings) on 16 vCPUs, summing to 2.4 min.", "The learned potential PET-OMat, finite-difference Hessian to precondition DFT's relaxation (6 atoms): 9 s on 4 vCPUs (AMD EPYC).", "VASP, vdW-DF2 relaxation (6 atoms, 300 k-points, 3 steps): 2.4 min on 16 vCPUs (Intel Xeon).", "VASP, vdW-DF2 single point with band energies (6 atoms, 784 k-points, bands at 148 k-points): 67 s on 16 vCPUs (Intel Xeon).", "Together these used 95 vCPU-minutes."]}}